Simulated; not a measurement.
{"formula": "C20H30MnN16O4S2", "space_group": "P-1", "property": "band gap", "method": {"name": "HSE06, without phonons or spin–orbit coupling", "program": "dft", "known_error": "In our tests on eight chalcogenides of divalent manganese, HSE06 missed the measured gap by 0.3 eV on average, and was about 1 eV too narrow in the one oxide."}, "notes": ["Excitations within a partly filled d shell can absorb light far below this gap.", "Coordinates of k are in the reciprocal axes of the conventional cell.", "The remaining notes are on the crystal's structure and ground state.", "r²SCAN+rVV10 can choose the wrong magnetic order, or give one to a crystal that really has none."], "caution": "The crystal's structure or ground state is in some doubt; see the notes after the results.", "values": {"band_gap_eV": 2.95, "gap_type": "direct", "valence_top_at": "zone-boundary point k = (0.5, 0.5, 0)", "conduction_bottom_at": "zone-boundary point k = (0.5, 0.5, 0)", "least_direct_gap_eV": 2.95}, "structure": {"cell": {"a": 8.474, "b": 8.773, "c": 10.553, "alpha": 82.18, "beta": 84.38, "gamma": 69.79}, "sites": [["Mn", "1a", 0, 0, 0], ["C", "2i", 0.0342, 0.6686, 0.8796], ["C", "2i", 0.1199, 0.2154, 0.7578], ["C", "2i", 0.221, 0.1805, 0.1215], ["C", "2i", 0.2513, 0.8916, 0.3808], ["C", "2i", 0.2419, 0.9656, 0.7374], ["C", "2i", 0.2645, 0.3297, 0.5683], ["C", "2i", 0.291, 0.2875, 0.4313], ["C", "2i", 0.3017, 0.4293, 0.3345], ["C", "2i", 0.3346, 0.3801, 0.199], ["C", "2i", 0.3747, 0.7583, 0.0778], ["O", "2i", 0.0611, 0.7967, 0.5137], ["O", "2i", 0.326, 0.6866, 0.5489], ["N", "2i", 0.0422, 0.4202, 0.1636], ["N", "2i", 0.0709, 0.1819, 0.0933], ["N", "2i", 0.1251, 0.068, 0.8122], ["N", "2i", 0.2052, 0.3219, 0.1636], ["N", "2i", 0.2091, 0.7838, 0.4891], ["N", "2i", 0.2282, 0.2004, 0.6557], ["N", "2i", 0.2367, 0.8104, 0.0416], ["N", "2i", 0.3086, 0.0406, 0.6412], ["H", "2i", 0.0449, 0.3319, 0.7906], ["H", "2i", 0.1358, 0.968, 0.3365], ["H", "2i", 0.1676, 0.6245, 0.8937], ["H", "2i", 0.1577, 0.4416, 0.5801], ["H", "2i", 0.1865, 0.2509, 0.4102], ["H", "2i", 0.1848, 0.5337, 0.3393], ["H", "2i", 0.2763, 0.8343, 0.7528], ["H", "2i", 0.34, 0.8126, 0.3153], ["H", "2i", 0.3394, 0.0823, 0.1117], ["H", "2i", 0.3136, 0.9619, 0.4216], ["H", "2i", 0.3393, 0.4818, 0.1286], ["H", "2i", 0.3756, 0.3479, 0.599], ["H", "2i", 0.4042, 0.4701, 0.3538], ["H", "2i", 0.4069, 0.183, 0.4227], ["H", "2i", 0.4534, 0.2799, 0.1895], ["S", "2i", 0.4379, 0.3128, 0.8687]], "relaxed_in": "r²SCAN+rVV10", "starting_structure": "a measured one from the Crystallography Open Database"}, "ground_state": {"method": "r²SCAN+rVV10", "program": "dft", "energy_above_hull_meV_per_atom": 286, "band_gap_eV": 1.17, "magnetic_order": "ferromagnetic", "kind_of_order_is_decided_in_this_method": false}, "notes_on_the_results": {"notes": ["Both edges belong to the majority spin.", "The valence bands are as high at the zone-boundary point k = (0, 0.5, 0.5), to within 0.01 eV.", "The remaining notes are on the crystal's structure and ground state.", "The magnetic order is undecided, since the lowest states are too close to rank with confidence. The spins lie 8.5 Å or more apart and hardly couple, so they would be paramagnetic at all but the lowest temperatures."]}, "run_times": {"this_property": ["HSE06 single point with band energies (73 atoms, 12 k-points, bands at 6 k-points, spin-polarised): 66 s on 32 vCPUs (AMD EPYC)."]}}